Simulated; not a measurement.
{"formula": "LaCm3(PO4)4", "space_group": "Cm", "property": "band gap", "method": {"name": "HSE06, without phonons or spin–orbit coupling, but for the values that name the coupling", "program": "dft", "known_error": "We have no test on such magnets, and in our tests on four magnetic dioxides of actinides HSE06 missed the measured gap by 0.3 eV on average."}, "notes": ["Whether the gap is direct is left open, since the calculated cell is nearly 2 copies of a smaller one, whose bands it folds together.", "That is with the moments along c, and is only an estimate, since a magnet's band edges may be other states in the two methods.", "The remaining notes are on the crystal's structure and ground state.", "Nearly all the compounds of Cm from which the hull is built are copies of like elements' compounds, so a missing competing phase is likelier than usual.", "r²SCAN can choose the wrong magnetic order, or give one to a crystal that really has none."], "caution": "The crystal's structure or ground state is in some doubt; see the notes after the results.", "values": {"band_gap_eV": 6.93, "gap_type": null, "least_direct_gap_eV": null, "band_gap_with_spin_orbit_eV": 6.0}, "structure": {"cell": {"a": 9.462, "b": 7.115, "c": 9.461, "beta": 97.54}, "sites": [["La", "2a", -0.0003, 0, 0.0006], ["Cm", "2a", 0.1243, 0, 0.6247], ["Cm", "2a", 0.4995, 0, 0.501], ["Cm", "2a", 0.6249, 0, 0.1268], ["P", "2a", 0.252, 0, 0.2526], ["P", "2a", 0.376, 0, 0.8733], ["P", "2a", 0.7472, 0, 0.7489], ["P", "2a", 0.8731, 0, 0.3782], ["O", "2a", 0.2144, 0, 0.8817], ["O", "2a", 0.2421, 0, 0.4143], ["O", "2a", 0.3846, 0, 0.7116], ["O", "2a", 0.414, 0, 0.2431], ["O", "2a", 0.7113, 0, 0.3867], ["O", "2a", 0.7368, 0, 0.9106], ["O", "2a", 0.8816, 0, 0.2164], ["O", "2a", 0.9085, 0, 0.7381], ["O", "4b", 0.1709, 0.3286, 0.6729], ["O", "4b", 0.1769, 0.1722, 0.1771], ["O", "4b", 0.4503, 0.3291, 0.4538], ["O", "4b", 0.4521, 0.1696, 0.951]], "relaxed_in": "r²SCAN", "starting_structure": "a guess, made by putting other elements into another crystal's structure, with its cell estimated from like compounds, by learned potentials and a fit to DFT's volumes"}, "ground_state": {"method": "r²SCAN", "program": "dft", "energy_above_hull_meV_per_atom": 20, "band_gap_eV": 4.63, "band_gap_with_spin_orbit_eV": 3.69, "magnetic_order": "ferrimagnetic", "kind_of_order_is_decided_in_this_method": false}, "notes_on_the_results": {"notes": ["The gap with spin–orbit coupling is HSE06's, less the 0.93 eV that the coupling takes from the gap in r²SCAN on this structure.", "The remaining notes are on the crystal's structure and ground state.", "The magnetic order is undecided, since the lowest states are too close to rank with confidence."]}, "run_times": {"this_property": ["HSE06 single point with band energies (24 atoms, 18 k-points, bands at 5 k-points, spin-polarised): 5.2 min on 16 vCPUs (Intel Xeon)."]}}